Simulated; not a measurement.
{"formula": "PdAu2Sn3", "space_group": "R-3c", "property": "Mössbauer parameters", "of": {"nucleus": "119Sn"}, "method": {"name": "r²SCAN", "program": "dft", "known_error": "In our tests its isomer shifts missed 27 measured ones by 0.12 mm/s on average, and its splittings were typically a quarter off, and too large for tin(II)."}, "notes": ["The parameters are for atoms at rest. Velocities are for the γ ray of 23.87 keV. The splitting has the sign of eQVzz, for the excited level's tabulated quadrupole moment Q of −132 mb (Stone, IAEA, INDC(NDS)-0833, 2021).", "The isomer shift is against CaSnO₃ or SnO₂, from the density at the nucleus by a straight line that is fitted to the measured shifts of 27 sites. How well it ranks similar crystals hasn't been tested.", "Spin–orbit coupling is left out, which can move the gradients at and beside Au and Sn. In our tests it moved some heavy elements' by next to nothing, and Bi's in Bi₂Se₃ by over half."], "structure": {"cell": {"a": 7.336, "c": 16.865}, "sites": [["Pd", "6b", 0, 0, 0], ["Au", "12c", 0, 0, 0.1676], ["Sn", "18e", 0.3435, 0, 0.25]], "relaxed_in": "r²SCAN", "starting_structure": "a calculated one from the Alexandria database"}, "values": {"sites": {"Sn": {"isomer_shift_mm_per_s": 2.15, "quadrupole_splitting_mm_per_s": 0.45, "Vzz_1e21_V_per_m2": -5.37, "asymmetry": 0.08, "Vzz_axis": "at 28° to its shortest bond (to Pd)"}}}, "ground_state": {"method": "r²SCAN", "program": "dft", "energy_above_hull_meV_per_atom": 8, "magnetic_order": "none"}, "notes_on_the_results": {"notes": ["By Löwdin's projections, Sn's valence shell holds 1.61 s and 2.64 p electrons, of which the p orbital along the axis of Vzz holds 0.89 electrons, and the two across it 0.87 each on average. These counts move charge from anions to cations, so they compare only between sites with like neighbours, and to about 0.03 electron. In our tests an imbalance of under 0.2 electron followed the gradient poorly. In a few test crystals an s electron was worth about +3.6 mm/s of shift, and a p electron −0.4."]}, "run_times": {"this_property": ["r²SCAN single point with electric field gradients (12 atoms, 9×9×9 k-mesh): 10 s on 16 vCPUs (AMD EPYC).", "r²SCAN single point with electric field gradients (12 atoms, 7×7×7 k-mesh): 23 s on 4 vCPUs (AMD EPYC).", "r²SCAN single point (12 atoms, 7×7×7 k-mesh): 36 s on 4 vCPUs (AMD EPYC).", "Together these used 6.6 vCPU-minutes."]}}